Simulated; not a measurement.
{"material": "amorphous Ta₇₄Al₂₆ oxide", "family": "amorphous high-κ oxides", "design": {"base": "Ta", "second": "Al", "second_percent": 26, "third": null, "third_percent": 0, "fourth": null, "fourth_percent": 0, "nitrogen": 0}, "nominal_atomic_percent": {"Al": 8.02, "O": 69.14, "Ta": 22.84}, "method": "One cell of this glass, which learned potentials quenched from the melt and DFT then relaxed. One cell's values scatter about the glass's. Springs kept the hot anions from pairing. So fast a quench leaves more disorder than a real glass has, and the composition may really crystallise or unmix. VASP then calculated the cells in r²SCAN+rVV10 at one k-point, without spin. A cell counts as relaxed if no force is over 0.15 eV/Å. A learned potential proposes how the ions follow a strain or a field, and directions in which it slides are pinned. That can leave one cell's modulus a fifth too high. The moduli are Voigt's averages, an upper bound. Neighbours are counted within 1.32 times the cation's usual distance to its three nearest anions, and their means are over the cations. The mean bond length averages each kind of bond's median. The formation energy is from the elements' crystals and molecules, whose runs had their own cutoff and k-meshes, with no correction. The electrons' responses are plain r²SCAN's. The spectrum is of independent electrons on a finer mesh, with the empty bands raised by HSE06's shift. Tauc's line is fitted where α is 30,000 to 200,000 per cm, and no gap is given where it ends well below the cells' lowest transitions. The index is at 633 nm, from ε∞ in a finite field, with that spectrum's dispersion.", "check_against_measurements": {"summary": "Against measurements on dense films and bulk glasses of oxides and oxynitrides, this method's mean error, and its root-mean-square error in a change, were: density 1% low and 5% (45 cases); Young's modulus 18% low and 21% (29 cases); index 1% high and 3% (34 cases); dielectric constant κ 3% low and 37% (76 cases); Tauc gap 13% low and 23% (31 cases, and 1 with no value). Over amorphous materials of all sorts, they were 1% high and 2% for 50 bond lengths, and 1% high and 13% for 53 coordination numbers. No formation energy or thermal conductivity was compared.", "properties": {"density": {"bar": "met", "least_change_taken_as_resolved": "12%"}, "Young's modulus": {"bar": "missed, with an error in a change of 21% (23% among films), against a bar of 11% and 64% for predicting no change", "least_change_taken_as_resolved": "26%"}, "refractive index": {"bar": "missed, with an error in a change of 4.1% among films, against a bar of 3.5% and 19% for predicting no change", "least_change_taken_as_resolved": "7%"}, "dielectric constant κ": {"bar": "missed, with an error in a change of 37% (45% among films), against a bar of 15% and 90% for predicting no change", "least_change_taken_as_resolved": "57%"}, "Tauc gap": {"bar": "missed, with an error in a change of 23%, against a bar of 9% and 39% for predicting no change", "least_change_taken_as_resolved": "26%"}, "mean bond length": {"bar": "missed, with an error in a change of 2.7% among films, against a bar of 2% and 22% for predicting no change", "least_change_taken_as_resolved": "4%"}, "mean coordination number": {"bar": "missed, with an error in a change of 13% (15% among films), against a bar of 10% and 69% for predicting no change", "least_change_taken_as_resolved": "17%"}}}, "atoms_in_the_cell": {"Al": 8, "O": 67, "Ta": 22}, "density_g_per_cm3": 6.782, "youngs_modulus_gpa": 93.387, "mean_coordination": 5.367, "mean_bond_length_angstrom": 1.915, "formation_energy_ev_per_atom": -3.046, "static_dielectric_constant": 13.223, "refractive_index": 1.991, "tauc_gap_ev": 4.751, "bulk_modulus_gpa": 69.288, "shear_modulus_gpa": 36.612, "electronic_dielectric_constant": 3.822, "hse06_gap_between_levels_at_gamma_ev": 4.584, "failures": [], "structure_from_the_learned_potential": {"cubic_cell_side_angstrom": 10.909, "positions_angstrom": {"Al": [[1.747, 8.377, 9.156], [6.702, 8.454, 0.669], [5.02, 10.393, 2.062], [4.55, 8.647, 7.069], [5.205, 3.307, 0.629], [7.09, 10.62, 5.886], [1.231, 10.639, 0.842], [3.704, 5.939, 4.972]], "O": [[8.707, 7.511, 8.021], [5.109, 7.763, 0.369], [4.697, 0.777, 3.124], [9.972, 10.39, 9.272], [10.519, 1.842, 8.619], [10.203, 0.126, 3.124], [7.608, 10.622, 4.211], [8.56, 4.809, 1.583], [10.088, 1.277, 5.636], [6.286, 1.202, 6.344], [7.364, 5.759, 6.47], [9.094, 2.554, 3.073], [2.214, 6.766, 9.746], [8.915, 8.606, 2.31], [4.089, 4.8, 8.276], [3.764, 2.774, 1.522], [4.791, 6.392, 3.585], [10.465, 6.076, 6.574], [0.424, 0.97, 10.773], [5.854, 4.57, 1.924], [8.768, 0.37, 0.865], [0.285, 3.407, 4.993], [3.496, 8.886, 8.606], [9.528, 2.988, 0.043], [10.197, 8.559, 5.981], [1.493, 8.644, 4.972], [6.942, 6.982, 1.678], [6.324, 3.454, 7.319], [1.169, 2.405, 2.631], [0.993, 9.52, 7.751], [3.642, 2.678, 4.546], [1.583, 3.514, 7.433], [6.458, 2.851, 4.202], [10.252, 6.645, 3.69], [3.04, 6.286, 1.646], [1.244, 0.945, 7.036], [5.463, 7.322, 7.9], [3.508, 10.057, 6.331], [2.495, 0.139, 1.89], [9.723, 6.718, 0.927], [0.789, 4.945, 0.801], [4.756, 8.995, 3.107], [7.373, 7.609, 4.133], [5.117, 2.594, 9.772], [4.19, 2.171, 7.25], [6.716, 2.452, 1.245], [6.694, 9.929, 1.676], [4.47, 5.012, 0.05], [7.785, 5.115, 3.798], [4.78, 4.768, 5.792], [0.126, 9.347, 1.087], [1.913, 9.891, 10.183], [1.97, 5.978, 4.989], [7.25, 5.316, 8.937], [2.744, 1.127, 9.187], [2.363, 3.671, 10.134], [8.289, 10.182, 7.092], [5.924, 9.251, 5.953], [9.342, 3.74, 7.162], [8.064, 8.715, 10.526], [9.856, 5.32, 9.378], [5.401, 10.891, 8.567], [7.774, 1.524, 9.161], [1.709, 0.667, 4.443], [10.866, 8.015, 9.456], [4.194, 7.479, 5.714], [4.536, 10.492, 0.354]], "Ta": [[5.874, 5.542, 7.709], [8.504, 10.358, 2.611], [0.87, 0.389, 8.848], [2.509, 5.406, 0.032], [4.979, 6.256, 1.546], [8.856, 5.565, 7.624], [3.057, 1.711, 2.865], [7.437, 3.448, 2.676], [9.846, 8.375, 0.085], [9.95, 4.82, 0.221], [3.894, 10.523, 9.582], [5.172, 2.862, 5.572], [5.605, 8.066, 4.414], [0.398, 7.014, 5.167], [6.127, 1.847, 8.314], [1.807, 10.308, 5.802], [9.617, 9.046, 7.657], [8.478, 6.525, 2.844], [10.734, 1.872, 3.809], [9.327, 1.263, 10.272], [3.1, 3.246, 8.444], [10.822, 2.683, 6.679]]}}, "structure_relaxed_by_dft": {"cubic_cell_side_angstrom": 10.886, "positions_angstrom": {"Al": [[1.736, 8.343, 9.141], [6.666, 8.461, 0.66], [4.991, 10.394, 2.078], [4.552, 8.627, 7.077], [5.193, 3.315, 0.621], [7.082, 10.593, 5.89], [1.247, 10.62, 0.867], [3.709, 5.923, 4.968]], "O": [[8.681, 7.485, 7.999], [5.063, 7.781, 0.373], [4.702, 0.804, 3.156], [9.949, 10.335, 9.304], [10.472, 1.808, 8.6], [10.214, 0.094, 3.105], [7.605, 10.599, 4.227], [8.556, 4.801, 1.591], [10.091, 1.235, 5.616], [6.282, 1.202, 6.33], [7.345, 5.749, 6.449], [9.066, 2.517, 3.064], [2.187, 6.735, 9.732], [8.9, 8.593, 2.261], [4.066, 4.796, 8.252], [3.753, 2.802, 1.524], [4.792, 6.389, 3.583], [10.447, 6.054, 6.544], [0.435, 0.968, 10.762], [5.851, 4.575, 1.925], [8.757, 0.357, 0.866], [0.28, 3.396, 4.971], [3.482, 8.836, 8.593], [9.494, 2.997, 0.033], [10.185, 8.541, 5.962], [1.515, 8.621, 4.963], [6.923, 6.974, 1.644], [6.299, 3.444, 7.299], [1.163, 2.386, 2.598], [0.991, 9.5, 7.748], [3.605, 2.746, 4.53], [1.567, 3.502, 7.432], [6.445, 2.833, 4.19], [10.234, 6.639, 3.646], [3.023, 6.263, 1.648], [1.252, 0.951, 7.029], [5.481, 7.318, 7.914], [3.497, 10.039, 6.349], [2.535, 0.132, 1.894], [9.663, 6.729, 0.865], [0.783, 4.924, 0.839], [4.731, 8.995, 3.121], [7.376, 7.617, 4.104], [5.064, 2.588, 9.743], [4.171, 2.144, 7.223], [6.69, 2.453, 1.229], [6.671, 9.915, 1.698], [4.473, 5.015, 0.035], [7.758, 5.11, 3.797], [4.793, 4.766, 5.786], [0.162, 9.311, 1.085], [1.916, 9.865, 10.166], [1.975, 5.957, 4.972], [7.249, 5.278, 8.926], [2.74, 1.11, 9.167], [2.344, 3.639, 10.119], [8.282, 10.179, 7.096], [5.915, 9.233, 5.962], [9.307, 3.711, 7.135], [8.003, 8.724, 10.47], [9.871, 5.302, 9.327], [5.385, 10.842, 8.52], [7.734, 1.511, 9.16], [1.741, 0.683, 4.433], [10.833, 7.988, 9.42], [4.192, 7.456, 5.726], [4.557, 10.503, 0.358]], "Ta": [[5.869, 5.531, 7.695], [8.484, 10.343, 2.611], [0.873, 0.376, 8.847], [2.493, 5.375, 0.039], [4.961, 6.256, 1.54], [8.849, 5.539, 7.603], [3.056, 1.735, 2.878], [7.419, 3.452, 2.671], [9.799, 8.425, 0.059], [9.936, 4.841, 0.212], [3.889, 10.483, 9.571], [5.163, 2.855, 5.56], [5.601, 8.055, 4.414], [0.404, 6.998, 5.135], [6.097, 1.826, 8.29], [1.803, 10.294, 5.795], [9.601, 9.018, 7.646], [8.462, 6.514, 2.811], [10.708, 1.852, 3.791], [9.304, 1.28, 10.25], [3.101, 3.225, 8.435], [10.806, 2.668, 6.662]]}}, "run_times": ["melt and quench on the learned potential PET-MAD-S 1.6 (with VASP's single points, to correct its pressure), 6 runs (97 to 104 atoms): 4,974 to 9,202 s each on 4 vCPUs (AMD EPYC, Intel Xeon).", "r²SCAN+rVV10 relaxation in VASP, 6 runs (97 to 104 atoms): 407 to 1,463 s each on 16 vCPUs (AMD EPYC, Intel Xeon).", "r²SCAN response to a field in VASP, 4 runs (97 to 104 atoms): 1,115 to 2,388 s each on 16 vCPUs (AMD EPYC, Intel Xeon).", "r²SCAN+rVV10 force constants in VASP, 4 runs (97 to 104 atoms): 504 to 847 s each on 16 vCPUs (AMD EPYC, Intel Xeon).", "r²SCAN+rVV10 elastic constants in VASP, 6 runs (97 to 104 atoms): 662 to 1,442 s each on 16 vCPUs (AMD EPYC).", "HSE06 levels in VASP, 4 runs (97 to 104 atoms): 165 to 269 s each on 16 vCPUs (AMD EPYC, Intel Xeon).", "r²SCAN optical spectrum in VASP, 4 runs (97 to 104 atoms): 478 to 1,072 s each on 16 vCPUs (AMD EPYC).", "r²SCAN response to a field in VASP (again, by damped steps, as the Born charges had missed their sum rule) (104 atoms): 1,782 s on 16 vCPUs (Intel Xeon)."]}